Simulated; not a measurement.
{"formula": "V3Cr2Ni", "space_group": "P4/mmm", "property": "relaxed structure and formation energy", "method": {"name": "r²SCAN", "program": "dft", "known_error": "On magnetic metals in our tests, it missed measured formation enthalpies by 0.08 eV per atom and volumes by 2% on average. Its competing phases and elements may have used any of our builds. Put on one zero, their energies agreed within 0.13 meV per atom in nine of ten, but about one magnetic run in fifty ended in another state."}, "notes": ["A learned potential took the relaxation's first steps, and DFT finished it. No distortion of lower symmetry was looked for, except any that an order of spins or orbitals brings, so the crystal may be unstable against one.", "The hull is built from a list of measured and predicted phases of these elements, in the same method. Most of those were relaxed by a learned potential and then loosely by DFT, which in a few left the potential's cell as it was.", "In our tests the cohesive energies of 22 transition metals missed by 0.4 eV per atom on average, and a compound carries its elements' errors in proportion.", "The states at the Fermi level are averaged over about 0.1 eV.", "A label such as V1 counts that element's sites, in the structure's order.", "The formation energy is relative to bcc V, antiferromagnetic bcc Cr and ferromagnetic fcc Ni.", "Our list of phases has no other structure of this formula, so none was compared.", "r²SCAN puts the magnetic metals Cr, Fe and Co too low in energy beside many of their compounds, so one that has been made can seem unstable, most of all where that element is among its competing phases. In our tests, the formation energies of CoSb, Co₂P, Zr₂Co, HfCo₂, FeGe, FeSi and Cr₃Si lay about 0.1 to 0.2 eV per atom above measured ones, but those of Pt's alloys with Cr or Fe (CrPt₃, FePt, FePt₃ and Fe₃Pt) lay about as far below.", "r²SCAN can give a metal moments that are too large, or that the real one lacks, and can choose the wrong order."], "values": {"formation_energy_eV_per_atom": -0.036, "energy_above_hull_meV_per_atom": 77, "cohesive_energy_eV_per_atom": 4.31, "band_gap_eV": 0.0, "states_at_fermi_level_per_eV_per_atom": 0.7, "unenhanced_sommerfeld_coefficient_mJ_per_K2_per_mol_of_atoms": 1.64, "density_g_per_cm3": 6.97, "volume_Å3_per_atom": 12.53, "magnetic_order": "ferrimagnetic", "kind_of_order_is_decided_in_this_method": true, "net_moment_μB_per_formula_unit": 0.87, "dimensions_of_bonding": 3, "is_polar": false, "nearest_neighbours_Å": {"V–Cr": 2.52, "V–Ni": 2.53}, "neighbours": {"V1": "8 Cr at 2.56 Å and 6 V (2 at 2.88 and 4 at 2.95 Å)", "V2": "4 Cr at 2.52 Å, 4 Ni at 2.53 Å and 6 V (1 at 2.87, 1 at 2.88 and 4 at 2.95 Å)", "Cr": "8 V (4 at 2.52 and 4 at 2.56 Å), 1 Ni at 2.84 Å and 5 Cr at 2.95 Å", "Ni": "8 V at 2.53 Å, 2 Cr at 2.84 Å and 4 Ni at 2.95 Å"}, "lowest_mixture_of_other_formulas": [{"formula": "V3Ni", "space_group": "Pm-3n", "share_of_atoms": 0.667, "formation_energy_eV_per_atom": -0.17, "structure_is_from": "the Materials Project"}, {"formula": "Cr", "share_of_atoms": 0.333}], "energy_above_that_mixture_meV_per_atom": 77}, "structure": {"cell": {"a": 2.952, "c": 8.629}, "sites": [["V", "1a", 0, 0, 0], ["V", "2g", 0, 0, 0.3339], ["Cr", "2h", 0.5, 0.5, 0.1707], ["Ni", "1d", 0.5, 0.5, 0.5]], "relaxed_in": "r²SCAN", "before_relaxation": {"source": "a calculated one from the Alexandria database", "space_group": "P4/mmm", "cell": {"a": 2.934, "c": 8.614}, "sites": [["V", "1a", 0, 0, 0], ["V", "2g", 0, 0, 0.3269], ["Cr", "2h", 0.5, 0.5, 0.1714], ["Ni", "1d", 0.5, 0.5, 0.5]]}}, "run_times": {"relaxation_and_ground_state": ["The learned potential PET-OMat, first guess at the structure, which DFT may not use (6 atoms): 13 s on 4 vCPUs (AMD EPYC).", "r²SCAN single point, 11 runs (spin-polarised): from 26 s to 2.7 min (both of those: 12 atoms, 200 k-points, light settings) on 4 vCPUs, summing to 17 min.", "r²SCAN single point, 2 runs (12 atoms, 216 k-points, spin-polarised, light settings): 38 to 39 s each on 16 vCPUs (AMD EPYC).", "r²SCAN relaxation, 2 runs (6 atoms, 486 k-points): 15 s (6 steps) and 25 s (spin-polarised, 7 steps) on 4 vCPUs (AMD EPYC).", "r²SCAN relaxation (12 atoms, 280 k-points, spin-polarised, 7 steps): 61 s on 16 vCPUs (AMD EPYC).", "r²SCAN single point, 25 runs: from 5 s (6 atoms, 432 k-points, light settings) to 39 s (12 atoms, 216 k-points, spin-polarised, light settings) on 4 vCPUs, summing to 6.8 min.", "r²SCAN single point, 2 runs (12 atoms, 200 k-points, spin-polarised, light settings): 9 to 11 s each on 16 vCPUs (AMD EPYC).", "r²SCAN relaxation (12 atoms, 280 k-points, spin-polarised, 8 steps): 7.8 min on 16 vCPUs (AMD EPYC).", "r²SCAN single point with band energies (6 atoms, 1,152 k-points, bands at 278 k-points, spin-polarised): 16 s on 16 vCPUs (AMD EPYC).", "Together these used 4.5 vCPU-hours."]}}